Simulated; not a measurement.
{"formula": "La3Cu4", "space_group": "Cmcm", "property": "electric field gradients and quadrupole couplings", "method": {"name": "r²SCAN", "program": "dft", "known_error": "In our tests on 74 crystals, 83 quadrupole couplings of various elements lay typically 10% from the measured ones, and within 25% four times in five, though small ones can be far off."}, "notes": ["The gradients are for atoms at rest. Vzz is the tensor's principal value of largest size. A coupling is the size of eQVzz/h, for the isotope's tabulated quadrupole moment Q (Stone, IAEA, INDC(NDS)-0833, 2021). A site's number counts its element's sites in the structure's order."], "caution": "Some of these results are doubtful; see the notes after them.", "values": {"sites": {"La1": {"Vzz_1e21_V_per_m2": 9.84, "asymmetry": 0.59, "isotope": "139La", "quadrupole_coupling_size_MHz": 49.0, "highest_NQR_line_MHz": 10.1}, "La2": {"Vzz_1e21_V_per_m2": 10.9, "asymmetry": 0.02, "isotope": "139La", "quadrupole_coupling_size_MHz": 54.2, "highest_NQR_line_MHz": 11.6}, "Cu1": {"Vzz_1e21_V_per_m2": -4.75, "asymmetry": 0.44, "Vzz_axis": "along a", "isotope": "63Cu", "quadrupole_coupling_size_MHz": 25.3, "highest_NQR_line_MHz": 13.0}, "Cu2": {"Vzz_1e21_V_per_m2": -3.55, "asymmetry": 0.06, "Vzz_axis": "along c", "isotope": "63Cu", "quadrupole_coupling_size_MHz": 18.9, "highest_NQR_line_MHz": 9.45}, "Cu3": {"Vzz_1e21_V_per_m2": 6.69, "asymmetry": 0.2, "Vzz_axis": "at 86° to its shortest bond (to Cu)", "isotope": "63Cu", "quadrupole_coupling_size_MHz": 35.6, "highest_NQR_line_MHz": 17.9}}}, "structure": {"cell": {"a": 4.471, "b": 10.416, "c": 13.198}, "sites": [["La", "4c", 0, 0.0185, 0.25], ["La", "8f", 0, 0.2659, 0.5996], ["Cu", "4a", 0, 0, 0], ["Cu", "4c", 0, 0.3207, 0.25], ["Cu", "8f", 0, 0.4448, 0.0838]], "relaxed_in": "r²SCAN", "starting_structure": "a calculated one from the Alexandria database"}, "ground_state": {"method": "r²SCAN", "program": "dft", "energy_above_hull_meV_per_atom": 38, "magnetic_order": "none"}, "notes_on_the_results": {"notes": ["By Löwdin's projections, Cu1's d orbitals hold 9.72 electrons, and dxy + dx²−y² − (dxz + dyz)/2 − dz² is −0.01, with z along the axis of Vzz; Cu2's d orbitals hold 9.68 electrons, and dxy + dx²−y² − (dxz + dyz)/2 − dz² is −0.02, with z along the axis of Vzz; Cu3's d orbitals hold 9.71 electrons, and dxy + dx²−y² − (dxz + dyz)/2 − dz² is +0.01, with z along the axis of Vzz. These counts move charge from anions to cations, so they compare only between sites with like neighbours, and to about 0.03 electron. A positive imbalance makes Vzz more positive, but uneven p orbitals, which aren't counted, often outweigh it.", "At La1 and La2, a coarser mesh of k-points may change the gradient by up to a quarter, or by 0.04 × 10²¹ V/m² where it is small."]}, "run_times": {"this_property": ["r²SCAN single point with electric field gradients, 2 runs (14 atoms): 19 s (324 k-points) and 33 s (648 k-points) on 16 vCPUs (AMD EPYC).", "r²SCAN single point (14 atoms, 324 k-points): 35 s on 16 vCPUs (AMD EPYC).", "Together these used 23 vCPU-minutes."]}}